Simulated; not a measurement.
{"guest": "N", "face": "tetragonal MoSi₂(110)", "about": "N on the face and between the atoms under it. That bears on whether it gathers at the face of a growing film of MoSi2, or is buried in it. The face was cut from the crystal with a = 3.22, c = 7.87 Å, with Mo and Si outermost.", "coverage": "3 N atoms in the cell, or 5.6 on each nm². One goes under the face while the others stay on their sites.", "method": "Plane-wave PAW DFT in VASP 6.6.1, with its usual datasets at 450 eV. rev-vdW-DF2 made the structures, from the proposals of the learned potential PET-MAD. RPBE, BEEF-vdW and r²SCAN+rVV10 are single points on those, with all lengths scaled to each one's own lattice. The face is an ideal one, in a small cell with no other defect, and energies are electronic unless they say otherwise. The slab is Mo18Si36, 11.4 Å thick with its lowest 18 atoms held, in a cell of 0.54 nm² by 24.9 Å. Its k-mesh is 3×3 for structures and 5×5 for energies, which are extrapolated from a Gaussian smearing of 0.2 eV, and have a dipole correction. The slab's runs have no spin, and each state was tested for a magnet from one start in rev-vdW-DF2. Against rev-vdW-DF2's, lengths are +0.5% in RPBE, +0.0% in BEEF-vdW, -0.5% in r²SCAN+rVV10. A depth is measured from the surface that a ball of radius 4 Å traces as it rolls over the film's nuclei. An atom is on the face where that is negative, shallow down to 2.15 Å, and deep from there to 4.3 Å.", "search": "PET-MAD relaxed 64 layers on the lone atom's sites, and DFT 2 of them. The layer is the lowest whose atoms all stay apart and on the face. It was then lowered by 1 move of a single atom to a better site on the face. The atom that goes under is PET-MAD's most weakly bound, among those whose removal moves no other by over 0.9 Å, if there are any. PET-MAD relaxed 480 starts of that atom, on the face and under it, and found 98 minima that leave the other atoms on their sites. DFT relaxed the lowest few of each zone. A zone's state is the lowest that ended there. Any structure in which whole planes of the film had slid was set aside, even if lower, since these values are for the unfaulted film. PET-MAD then tried 96 bands between near minima, and 48 pushes of the atom. A top is the highest saddle that DFT converged on the lowest route that was found between two states, and was followed down on both sides. A route may begin at any site on the face whose depth is less than −0.8 Å, since moves along the face are taken to be easier. A lower state or route may exist, and a hop this near the face needn't have the bulk's barrier. Last, as a test, each buried state with a film atom over 0.6 Å off its clean site was shaken at random, by about 0.08 Å an atom, and relaxed again. One such shake can miss an unstable state.", "known_errors": ["Our check against measurements, mostly quoted ones, had only lone atoms in pure metals, with no halogen and only two on a lattice site. It added the interstitials' zero-point energies. For the deepest H's energy against the enthalpy of solution in the bulk, in 14 cases (H), rev-vdW-DF2 was off by a mean 0.11 eV (24% of their mean size), and by 21% in the changes between them, which met our mark. The first figure is 42% in RPBE, 52% in BEEF-vdW and 23% in r²SCAN+rVV10. For the face's state against the deepest, beside the enthalpy of segregation, in 15 cases (C, S, Si and H), rev-vdW-DF2 was off by a mean 0.29 eV (23% of their mean size), and by 56% in the changes between them, which missed our mark. The first figure is 25% in RPBE, 25% in BEEF-vdW and 30% in r²SCAN+rVV10. Those on a lattice site were off by 0.70 eV (50%) and 0.75 eV (79%), against measurements that we had marked beforehand as weak.", "For the barriers against measured ones, most of which are of diffusion in the bulk and were set beside the inner hop's, in 15 cases (C, H, N and O), rev-vdW-DF2 was off by a mean 0.24 eV (18% of their mean size), and by 34% in the changes between them, which missed our mark. The first figure is 17% in RPBE, 19% in BEEF-vdW and 19% in r²SCAN+rVV10.", "In random samples, the differences between a case's states and tops moved by a mean 0.01 eV (1% of their mean size) and at most 0.10 eV, in 174 cases, with two more k-points each way in rev-vdW-DF2. Lone atoms' formation energies then moved by a mean 0.01 eV (1% of their mean size) and at most 0.14 eV, in 171 cases. The Bader charges' grid wasn't tested.", "Our DFT code, a second code with its own datasets, differed on the energies between states and tops by a mean 0.02 eV (1% of their mean size) and at most 0.14 eV, in 122 cases, and in r²SCAN+rVV10 by a mean 0.02 eV (1% of their mean size) and at most 0.15 eV, in 122 cases. It didn't repeat the formation energies.", "On lattice sites, a larger slab moved those differences in rev-vdW-DF2 by a mean 0.11 eV (13% of their mean size) and at most 0.53 eV, in 18 cases, and the formation energies by a mean 0.09 eV (5% of their mean size) and at most 0.59 eV, in 20 cases.", "Between the atoms, a larger slab moved those differences in rev-vdW-DF2 by a mean 0.08 eV (4% of their mean size) and at most 0.37 eV, in 9 cases, and the formation energies by a mean 0.05 eV (4% of their mean size) and at most 0.20 eV, in 9 cases.", "With three times the starts, on the same potential, 1 of 119 states and 1 of 15 tops were new or over 0.05 eV lower."], "states": {"on the face": {"mean_formation_energy_eV": {"from": "NH3 less 3/2 H2, in the gas", "rev-vdW-DF2": 0.0, "RPBE": 0.41, "BEEF-vdW": 0.14, "r²SCAN+rVV10": 0.06, "range": "0.41 eV, 269% of their mean size", "signs": "too near zero to tell"}, "in_rev-vdW-DF2": {"depth_Å": -1.15, "height_over_the_clean_face's_outermost_atoms_Å": 0.82, "nearest_neighbours_Å": {"Si": [1.74, 1.74]}, "nearest_other_guest_Å": 3.46, "bader_charge_e": -1.91, "largest_move_of_a_film_atom_Å": 1.04, "strain_energy_of_the_film_without_its_guests_on_the_structures_mesh_eV": 1.65, "wavenumbers_cm-1": "253 506 750", "it_and_its_neighbours_Å": "N 0.00 0.00 0.82; Si 0.72 1.27 -0.12; Si -0.82 -1.31 0.02; N -1.92 2.88 0.94; N 3.38 -1.48 1.09"}}, "shallow": {"in_rev-vdW-DF2": {"depth_Å": 0.31, "height_over_the_clean_face's_outermost_atoms_Å": -0.08, "nearest_neighbours_Å": {"Si": [1.79, 1.85], "Mo": [2.18, 2.23]}, "nearest_other_guest_Å": 2.61, "bader_charge_e": -1.89, "largest_move_of_a_film_atom_Å": 1.06, "strain_energy_of_the_film_without_its_guests_on_the_structures_mesh_eV": 2.51, "wavenumbers_cm-1": "397 455 628"}}, "deep": {"in_rev-vdW-DF2": {"depth_Å": 2.83, "height_over_the_clean_face's_outermost_atoms_Å": -2.71, "nearest_neighbours_Å": {"Si": [1.78, 1.79], "Mo": [2.0]}, "nearest_other_guest_Å": 4.37, "bader_charge_e": -1.91, "largest_move_of_a_film_atom_Å": 1.13, "strain_energy_of_the_film_without_its_guests_on_the_structures_mesh_eV": 2.71, "wavenumbers_cm-1": "448 572 720"}}}, "barriers": {"rates": "By transition-state theory for one atom, at kT/h over the highest in free energy of the top and the two states, with no tunnelling or count of equivalent paths. Only that atom vibrates, harmonically and as in rev-vdW-DF2, with modes under 50 cm⁻¹ raised to that. At a top it has the two modes across its own motion.", "°C": [200, 300, 400], "from the face to the shallow state": {"route": "PET-MAD's route has 1 saddle.", "methods_in_which_the_top_lies_under_a_state_so_that_the_barrier_is_only_the_rise": ["RPBE", "BEEF-vdW", "r²SCAN+rVV10"], "inward": {"no_single_barrier_or_rate": "On PET-MAD the route passes a minimum 0.3 eV under this state, at a depth of -1.2 Å, from which it has to climb 1.1 eV. If it is that deep, it would hold the atom, and the top's height wouldn't give the time that this way takes."}, "outward": {"no_single_barrier_or_rate": "In rev-vdW-DF2 on the structures' mesh, the route passes a minimum 0.44 eV under this state, at a depth of 0.3 Å, from which it has to climb 0.51 eV. That minimum would hold the atom, and the top's height wouldn't give the time that this way takes.", "top_over_this_state_eV": {"rev-vdW-DF2": 0.05, "RPBE": -0.15, "BEEF-vdW": -0.21, "r²SCAN+rVV10": -0.2, "range": "0.26 eV, 170% of their mean size"}}, "top_in_rev-vdW-DF2": {"depth_Å": -0.76, "height_over_the_clean_face's_outermost_atoms_Å": 0.94, "nearest_neighbours_Å": {"Si": [1.69, 1.74], "Mo": [2.2]}, "nearest_other_guest_Å": 2.64, "bader_charge_e": -1.91, "largest_move_of_a_film_atom_Å": 1.34, "strain_energy_of_the_film_without_its_guests_on_the_structures_mesh_eV": 2.38, "wavenumbers_cm-1": "285 904", "it_and_its_neighbours_Å": "N 0.00 0.00 0.94; Si 1.12 -1.25 1.09; Si -0.49 1.49 0.18; Mo -1.88 -0.59 -0.04; N -2.09 1.61 0.80; N 0.22 2.93 0.83"}, "minima_on_its_two_sides_in_rev-vdW-DF2": {"outer": {"is": "on the face", "depth_Å": -1.33, "eV_against_the_top_on_the_structures_mesh": -0.92}, "inner": {"is": "with a further guest on another site", "depth_Å": 0.34, "eV_against_the_top_on_the_structures_mesh": -0.51}}}, "from the shallow state to the deep state": {"route": "PET-MAD's route has 7 saddles, of which DFT tried the highest 2. DFT tried the tops of 3 routes.", "inward": {"no_single_barrier_or_rate": "In rev-vdW-DF2 on the structures' mesh, the route passes a minimum 0.84 eV under this state, at a depth of -1.3 Å, from which it has to climb 3.14 eV. That minimum would hold the atom, and the top's height wouldn't give the time that this way takes.", "top_over_this_state_eV": {"rev-vdW-DF2": 2.28, "RPBE": 2.21, "BEEF-vdW": 2.25, "r²SCAN+rVV10": 2.44, "range": "0.23 eV, 10% of their mean size"}}, "outward": {"no_single_barrier_or_rate": "In rev-vdW-DF2 on the structures' mesh, the route passes a minimum 2.50 eV under this state, at a depth of -1.3 Å, from which it has to climb 0.92 eV. That minimum would hold the atom, and the top's height wouldn't give the time that this way takes.", "top_over_this_state_eV": {"rev-vdW-DF2": 0.64, "RPBE": 0.58, "BEEF-vdW": 0.53, "r²SCAN+rVV10": 0.55, "range": "0.11 eV, 19% of their mean size"}}, "top_in_rev-vdW-DF2": {"depth_Å": 2.11, "height_over_the_clean_face's_outermost_atoms_Å": -1.96, "nearest_neighbours_Å": {"Si": [1.71, 1.73], "Mo": [2.19]}, "nearest_other_guest_Å": 3.07, "bader_charge_e": -1.92, "largest_move_of_a_film_atom_Å": 1.26, "strain_energy_of_the_film_without_its_guests_on_the_structures_mesh_eV": 3.54, "wavenumbers_cm-1": "405 868", "it_and_its_neighbours_Å": "N 0.00 0.00 -1.96; Si 1.10 1.09 -1.24; Si -1.02 -1.35 -2.37; Mo 1.72 -1.29 -2.41; N -0.26 -0.47 1.06; N 1.16 2.06 1.55"}, "minima_on_its_two_sides_in_rev-vdW-DF2": {"outer": {"is": "shallow", "depth_Å": 1.53, "eV_against_the_top_on_the_structures_mesh": -1.24}, "inner": {"is": "deep", "depth_Å": 2.83, "eV_against_the_top_on_the_structures_mesh": -0.39}}}}, "doubts": ["Some of these results are doubtful; see the notes after them."], "notes_on_the_results": {"doubts": ["The shallow state isn't the lowest that was found. A structure with a further guest on another site lies 0.44 eV lower, in rev-vdW-DF2 on the structures' mesh, and such structures weren't sought for themselves."]}, "run_times": ["rev-vdW-DF2 single points on a crystal at several volumes in VASP (3 atoms): 444 s on 16 vCPUs (AMD EPYC).", "RPBE single points on a crystal at several volumes in VASP (3 atoms): 72 s on 16 vCPUs (AMD EPYC).", "BEEF-vdW single points on a crystal at several volumes in VASP (3 atoms): 454 s on 16 vCPUs (AMD EPYC).", "r²SCAN+rVV10 single points on a crystal at several volumes in VASP (3 atoms): 568 s on 16 vCPUs (AMD EPYC).", "a search with the learned potential PET-MAD, 11 runs (54 to 57 atoms): 16 to 3,229 s each on 16 vCPUs (AMD EPYC, Intel Xeon).", "rev-vdW-DF2 relaxation of a slab in VASP, with the learned potential PET-MAD choosing the steps, 22 runs (54 to 57 atoms): 353 to 1,509 s each on 16 vCPUs (AMD EPYC, Intel Xeon).", "rev-vdW-DF2 single point on a slab in VASP, with Bader's charges by critic2, 8 runs (54 to 57 atoms): 416 to 734 s each on 16 vCPUs (AMD EPYC, Intel Xeon).", "RPBE, BEEF-vdW and r²SCAN+rVV10 single points on a slab in VASP, 6 runs (54 to 57 atoms): 1,619 to 3,028 s each on 16 vCPUs (AMD EPYC, Intel Xeon).", "rev-vdW-DF2 test for spin in VASP (54 atoms): 5,185 s on 16 vCPUs (AMD EPYC).", "rev-vdW-DF2 test for spin, force constants of a guest, and single point without it in VASP, 5 runs (57 atoms): 1,252 to 2,201 s each on 16 vCPUs (AMD EPYC, Intel Xeon).", "rev-vdW-DF2 search for a saddle in VASP, with the learned potential PET-MAD choosing the steps, 5 runs (57 atoms): 758 to 1,492 s each on 16 vCPUs (AMD EPYC, Intel Xeon).", "rev-vdW-DF2 band between two minima in VASP, with the learned potential PET-MAD choosing the steps (57 atoms): 6,043 s on 32 vCPUs (AMD EPYC).", "rev-vdW-DF2 relaxations from a saddle's two sides in VASP, with the learned potential PET-MAD choosing the steps (57 atoms): 1,938 s on 16 vCPUs (Intel Xeon).", "rev-vdW-DF2 relaxation of a molecule, and its single points in four functionals, in VASP, 2 runs (2 to 4 atoms): 132 to 197 s each on 16 vCPUs (AMD EPYC, Intel Xeon)."]}